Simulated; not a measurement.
{"formula": "Ca2Sb", "space_group": "I4/mmm", "property": "orbital make-up of the electronic states", "method": {"name": "r²SCAN+rVV10, with Löwdin's projections of the states", "program": "our DFT code", "known_error": "In our tests on 61 crystals, our DFT code and VASP agreed within 0.05 eV on a centre and 1 point on a share nine times in ten, but another choice of orbitals often changes a share by 10 to 60% of itself, and typically moves a centre by 0.1 eV, or by 0.3 for an early metal's d and 0.7 for a metal's p."}, "notes": ["Our DFT code projects the states on free atoms' orbitals, made orthogonal by Löwdin's method, and our own script averages over energy, so counts and shares are approximate.", "A shell's centre is the mean energy of the middle 80% of its filled states, over all its element's atoms, and its marks are the means around their 10% and 90% points. Its count includes its share of the bonds, so a formally empty shell has one too.", "Energies are from the valence-band top, and states are counted down to −17 eV. A shell may have gaps between its marks, so its centre is a mean and needn't be a level. Weight in a distant band can pull a mark far out, and the centre too.", "The shares of the highest filled and the lowest empty state are means over any states that are degenerate with them. Those within 0.3 eV can differ, since a flatter band nearby can outweigh that state.", "The empty d shell of Ca is projected on for the shares, and not for the counts.", "The d shell of Ca is wide enough to take in part of the neighbours' states, so its weight in the filled states can be too high.", "These states are calculated without spin–orbit coupling, which would split Sb 5p.", "The remaining notes are on the crystal's structure and ground state.", "The ground state's two gaps alone don't show whether spin–orbit coupling has inverted the bands."], "caution": "Some of these results are doubtful; see the notes after them.", "values": {"filled_shells": {"Sb 5s": {"electrons_per_atom": 1.8, "centre_eV": -9.16, "lower_mark_eV": -9.5, "upper_mark_eV": -7.9}, "Sb 5p": {"electrons_per_atom": 5.0, "centre_eV": -2.29, "lower_mark_eV": -3.4, "upper_mark_eV": -1.4}}, "shares_within_0.3_eV_of_the_valence_band_top_percent": {"Ca 3d": 51, "Sb 5p": 8, "Sb 5s": 1, "the rest": 41}, "shares_within_0.3_eV_of_the_conduction_band_bottom_percent": {"Ca 3d": 76, "Sb 5p": 4, "Sb 5s": 1, "the rest": 19}, "shares_of_the_highest_filled_state_percent": {"Ca 3d": 42, "Sb 5p": 8, "the rest": 50}, "shares_of_the_lowest_empty_state_percent": {"Ca 3d": 74, "Sb 5p": 3, "Sb 5s": 1, "the rest": 22}}, "structure": {"cell": {"a": 4.742, "c": 16.643}, "sites": [["Ca", "4c", 0, 0.5, 0], ["Ca", "4e", 0, 0, 0.1751], ["Sb", "4e", 0, 0, 0.3644]], "relaxed_in": "r²SCAN+rVV10", "starting_structure": "a calculated one from the Materials Project"}, "ground_state": {"method": "r²SCAN+rVV10", "program": "our DFT code", "energy_above_hull_meV_per_atom": 0, "magnetic_order": "none"}, "notes_on_the_results": {"notes": ["The rest of the states lies in shells that aren't named, such as most elements' outer s, or in no orbital, as between the atoms. At the valence-band top it is so large that the named shells are a poor description. Most metals' empty p shells aren't projected on, so their neighbours' counts and shares take in part of that weight.", "The remaining notes are on the crystal's structure and ground state.", "In r²SCAN+rVV10, a gap as narrow as this crystal's is often half the real one, or less."]}, "run_times": {"this_property": ["Our DFT code, r²SCAN+rVV10 single point with density of states, 2 runs (6 atoms, 7×7×7 k-mesh, 12×12×12 k-mesh for the density of states): 9 to 13 s each on 16 vCPUs.", "Of these, the runs added for the analysis of the shells used 2.4 vCPU-minutes.", "Of these, the runs added for the analysis of the band edges used 3.5 vCPU-minutes."]}}